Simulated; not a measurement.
{"formula": "InSb3S6", "space_group": "P2_1/m", "property": "large polarons", "method": {"name": "r²SCAN+rVV10, by Fröhlich's model and Feynman's solution of it, from the band masses, the Born charges and the vibrations at Γ, with the response to a field in r²SCAN", "program": "dft", "known_error": "In our tests on six simple semiconductors and halides, the electrons' coupling lay within 20% of the value that follows from measurements in five (listed by Devreese, arXiv:cond-mat/0004497) and was half of it in CuCl (whose measured phonon we took from memory), and holes, edges of d or f bands and compounds of Pb, Bi or Po weren't tested."}, "notes": ["Spin–orbit coupling is left out. Where an edge is made of the levels of In or Sb, other than s levels, it can change that carrier's mass severalfold, and the other values change with the mass.", "Masses are in electron masses, at the polar phonons' energy from each band edge, and α is the Fröhlich coupling. The model leaves out short-range forces, which can trap a carrier whatever its α.", "Here k is in the reciprocal vectors of the cell that is given.", "The remaining notes are on the crystal's structure and ground state.", "The gap in r²SCAN+rVV10 is typically 20 to 30% too narrow, by our tests."], "caution": "Some of these results are doubtful; see the notes after them.", "structure": {"cell": {"a": 12.281, "b": 3.746, "c": 12.401, "beta": 104.09}, "sites": [["In", "2e", 0.055, 0.25, 0.2737], ["Sb", "2e", 0.2428, 0.25, 0.5917], ["Sb", "2e", 0.5589, 0.25, 0.1437], ["Sb", "2e", 0.8386, 0.25, 0.9449], ["S", "2e", 0.0228, 0.25, 0.8869], ["S", "2e", 0.2344, 0.25, 0.1989], ["S", "2e", 0.2786, 0.25, 0.8033], ["S", "2e", 0.5981, 0.25, 0.9575], ["S", "2e", 0.6254, 0.25, 0.4225], ["S", "2e", 0.9477, 0.25, 0.5994]], "relaxed_in": "r²SCAN+rVV10", "starting_structure": "a calculated one from the Alexandria database"}, "values": {"electron_frohlich_coupling": 2.25, "electron_polaron_binding_meV": 53, "electron_polaron_mass_m_e": 1.2, "hole_frohlich_coupling": 2.08, "hole_polaron_binding_meV": 50, "hole_polaron_mass_m_e": 1.5, "mean_longitudinal_polar_phonon_meV": 24}, "ground_state": {"method": "r²SCAN+rVV10", "program": "dft", "energy_above_hull_meV_per_atom": 104, "magnetic_order": "none"}, "notes_on_the_results": {"notes": ["ε∞ is 7.63 and ε₀ is 25.2, and 1/ε∞ − 1/ε₀, as a mean over directions, is 0.0887. The longitudinal polar modes that screen most lie between 9 and 39 meV. One mean stands for them only roughly.", "Electrons, at the zone-boundary point k = (0.5, 0, −0.5): the conductivity mass is 0.62, and α uses ⟨√m⟩² = 0.98. Summed over the polar modes, α is 2.25, and with a mean phonon of 23 meV the length √(ħ/2mω) is 13.0 Å. The polaron is bound by 52.8 meV, and its mass is 1.2. With the band's anisotropy, the coupling adds to the polaron's mass, to first order, as α = 3.40 would in a round band. By direction and band, the masses run from about 0.26 to 10 or more, so one mass stands for them only roughly.", "Holes, at a point near k = (0, 0.19, 0.45): the conductivity mass is 0.97, and α uses ⟨√m⟩² = 0.86. Summed over the polar modes, α is 2.08, and with a mean phonon of 23 meV the length √(ħ/2mω) is 13.7 Å. The polaron is bound by 50.1 meV, and its mass is 1.5. With the band's anisotropy, the coupling adds to the polaron's mass, to first order, as α = 2.38 would in a round band. By direction and band, the masses run from about 0.52 to 2.9 or more, so one mass stands for them only roughly.", "Each band within 0.12 eV of an edge is calculated out to 0.4 Å⁻¹ from it, and interpolated smoothly between the calculated directions. The conductivity mass is from the carriers' mean squared speed in those bands, by Boltzmann's weights. Their kT is set to two fifths of the phonons' energy, so that a parabolic band's current would be carried at that energy.", "For the coupling and the range of masses, a band is taken as a parabola in each direction, which understates α and the polaron's mass where it flattens further out. Where it doesn't reach the phonons' energy, the parabola is fitted where it comes nearest to that, and is rough. In the coupling, a split-off band counts by its Boltzmann factor at 300 K, or is left out if it's over 0.04 eV away and flat in some direction. A polaron's mass is the conductivity mass times the factor that Feynman's whole solution gives for the ellipsoid that best fits its band.", "The lowest vibration at Γ, at 13 cm⁻¹, is too near zero to tell whether the crystal would distort.", "With so narrow a calculated gap, ε∞ and a light band's mass can be far off, and the polarons' values with them."]}, "run_times": {"this_property": ["r²SCAN+rVV10 finite-difference Γ-point phonons with their ground state (20 atoms, 42 k-points): 4.5 min on 16 vCPUs (AMD EPYC).", "r²SCAN DFPT permittivity and Born charges with their ground state (20 atoms, 42 k-points, further k-points of its own for the field's response): 1.9 min on 16 vCPUs (AMD EPYC).", "r²SCAN+rVV10 single point with band energies, 2 runs (20 atoms, 18 k-points): 26 s (bands at 105 k-points) and 60 s (bands at 393 k-points) on 16 vCPUs (AMD EPYC).", "r²SCAN+rVV10 single point with band energies (20 atoms, 18 k-points, bands at 1 k-point): 12 s on 4 vCPUs (AMD EPYC).", "r²SCAN+rVV10 single point with band energies (20 atoms, 18 k-points, bands at 169 k-points): 31 s on 16 vCPUs (Intel Xeon).", "Together these used 2.2 vCPU-hours."]}}